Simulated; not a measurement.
{"formula": "GeSiON2", "space_group": "P2_1", "property": "lattice thermal conductivity", "of": {"temperature_K": 600}, "method": {"name": "the phonons' Boltzmann equation with three-phonon, four-phonon and isotope scattering, and wave-like tunnelling between branches, on forces from r²SCAN", "program": "The DFT code, phono3py 4.13 and FourPhonon 1.3, with our own scripts for the force constants", "known_error": "In our test of r²SCAN near 300 K on 44 crystals that are bonded in three dimensions, it lay typically 13% above single crystals' measured values and 50% above polycrystals', and one in ten was off by a factor of 2."}, "notes": ["Ge and Si are ordered here on sites with like surroundings, over which a real sample may mix them at random. The conductivity is the ordered model's. Scattering by disorder is left out, so the disordered alloy's may be several times lower, above all where it mixes unlike masses.", "The conductivity is a mean over directions, for the perfect lattice as it is at 0 K, whether or not that survives to this temperature.", "The force constants were fitted to the forces in 142 randomly displaced supercells, with Born charges found by perturbation theory with r²SCAN.", "The strongest bonds set the cubic forces' share, which says little of a loosely held atom.", "The carriers' medians are weighted by the heat that each mode carries, and that of the free path needn't be the product of the other two. These medians follow whichever modes still carry the heat, so more scattering can raise them.", "Branches are counted from the lowest at each wavevector.", "The phonons' mesh has 891 wavevectors, and a listed mode's share of the heat is that of all its equivalent wavevectors together. The modes nearest Γ also stand for the longer waves that the mesh misses, so their shares, and those of the lowest frequencies, depend on the mesh.", "Tunnelling between branches is in the conductivity, and is left out of the shares of the heat and of the medians.", "The grains' walls are taken to scatter every phonon. The values by axis within one grain include tunnelling.", "An element's sites are numbered in the order in which the structure lists them.", "Wavevectors q are in the reciprocal axes of the conventional cell.", "The remaining notes are on the crystal's structure and ground state.", "The gap in r²SCAN is typically 20 to 30% too narrow, by our tests."], "structure": {"cell": {"a": 5.355, "b": 4.981, "c": 5.374, "beta": 116.65}, "sites": [["Ge", "2a", 0.0245, 0, 0.177], ["Si", "2a", 0.3326, 0.4985, 0.4774], ["O", "2a", 0.2353, 0.4326, 0.7171], ["N", "2a", 0.0929, 0.3566, 0.1696], ["N", "2a", 0.3498, 0.8371, 0.4203]], "relaxed_in": "r²SCAN", "starting_structure": "a calculated one from the Materials Project"}, "values": {"conductivity_W_per_m_K": 20, "conductivity_by_axis_W_per_m_K": {"a": 18, "b": 23, "c": 17}, "principal_conductivities_W_per_m_K": [16, 20, 23], "isotopically_pure_conductivity_W_per_m_K": 20, "conductivity_in_100_nm_grains_W_per_m_K": 9.9, "conductivity_by_axis_within_one_100_nm_grain_W_per_m_K": {"a": 9.3, "b": 10, "c": 9.4}, "frequency_below_which_heat_is_carried_in_100_nm_grains_cm-1": {"50%": 115, "90%": 245}, "percent_of_heat_by_the_lowest_three_branches_in_100_nm_grains": 79, "lattice_thermal_diffusivity_mm2_per_s": 7.3, "isochoric_heat_capacity_MJ_per_m3_K": 2.74, "heat_carriers": {"median_free_path_nm": 120, "median_speed_km_per_s": 4.4, "median_lifetime_ps": 19, "percent_of_heat_capacity_that_carries_half_the_heat": 0.62}, "frequency_below_which_heat_is_carried_cm-1": {"50%": 77, "90%": 174}, "percent_of_heat_by_frequency_cm-1": {"0 to 25": 2, "25 to 50": 22, "50 to 75": 21, "75 to 100": 16, "100 to 125": 14, "125 to 150": 9, "150 to 175": 6, "175 to 200": 3, "200 to 225": 1, "225 to 250": 1, "over 250": 5}, "percent_of_heat_by_branch": {"1": 29, "2": 44, "3": 16, "4": 3, "5": 1, "6": 1, "7 to 30": 6}, "modes_that_carry_the_most_heat": [{"branch": 2, "at": "q = (0, 1/11, 0)", "equivalent_wavevectors": 2, "frequency_cm-1": 35, "speed_km_per_s": 5.5, "lifetime_ps": 260, "percent_of_heat": 4.5}, {"branch": 2, "at": "q = (1/9, 0, 0)", "equivalent_wavevectors": 2, "frequency_cm-1": 41, "speed_km_per_s": 5.4, "lifetime_ps": 150, "percent_of_heat": 3.1}, {"branch": 2, "at": "q = (0, 0, 1/9)", "equivalent_wavevectors": 2, "frequency_cm-1": 40, "speed_km_per_s": 5.4, "lifetime_ps": 140, "percent_of_heat": 2.9}, {"branch": 1, "at": "q = (0, 1/11, 0)", "equivalent_wavevectors": 2, "frequency_cm-1": 21, "speed_km_per_s": 3.5, "lifetime_ps": 300, "percent_of_heat": 2.1}, {"branch": 1, "at": "q = (1/9, 1/11, −1/9)", "equivalent_wavevectors": 4, "frequency_cm-1": 47, "speed_km_per_s": 4.8, "lifetime_ps": 78, "percent_of_heat": 2.1}, {"branch": 2, "at": "q = (1/9, 1/11, 0)", "equivalent_wavevectors": 4, "frequency_cm-1": 50, "speed_km_per_s": 5.0, "lifetime_ps": 64, "percent_of_heat": 1.9}, {"branch": 2, "at": "q = (1/9, 1/11, −1/9)", "equivalent_wavevectors": 4, "frequency_cm-1": 52, "speed_km_per_s": 5.3, "lifetime_ps": 56, "percent_of_heat": 1.8}, {"branch": 3, "at": "q = (0, 1/11, 0)", "equivalent_wavevectors": 2, "frequency_cm-1": 54, "speed_km_per_s": 8.5, "lifetime_ps": 40, "percent_of_heat": 1.6}], "heat_capacity_weighted_anharmonic_linewidth_percent_of_frequency": 1.3, "cubic_forces_at_classical_thermal_displacements_percent_of_harmonic": 18, "four_phonon_percent_of_heat_carrying_phonons_scattering": 11, "tunnelling_percent_of_conductivity": 1}, "ground_state": {"method": "r²SCAN", "program": "dft", "energy_above_hull_meV_per_atom": 50, "magnetic_order": "none"}, "notes_on_the_results": {"notes": ["The direction of the lowest principal value lies 27° from c.", "The conductivity would be 13% higher without four-phonon scattering, and 1% lower in the relaxation-time approximation.", "Our own correction for the longest sound waves, which phono3py's mesh samples poorly, gives 14% of the conductivity.", "By the fitted force constants, the lowest optical mode at Γ is 165 cm⁻¹, with 51% of its kinetic energy on Ge and 34% on O; and the lowest mode of the waves that double the cell, at q = (1/2, 0, 1/2), is 65 cm⁻¹, with 49% of its kinetic energy on Ge, 30% on N (16% on N2 and 14% on N1) and 19% on Si. A mode can be low because its atoms are heavy, so these shares needn't show which atom is held most loosely.", "A separate calculation of its harmonic spectrum, by frozen waves, found no imaginary mode at its own wavevectors."]}, "run_times": {"this_property": ["Drawing of randomly displaced supercells: 2 s on 4 vCPUs (Intel Xeon).", "r²SCAN single point, 112 runs: from 7 s (30 atoms, 2×2×2 k-mesh) to 19 s (50 atoms, 2×2×2 k-mesh) on 4 vCPUs (AMD EPYC), summing to 26 min.", "r²SCAN single point, 34 runs (50 atoms): from 6 s to 10 s (both of those: 9 k-points) on 16 vCPUs (AMD EPYC), summing to 4.4 min.", "r²SCAN DFPT permittivity and Born charges with their ground state (10 atoms, 72 k-points, further k-points of its own for the field's response): 25 s on 16 vCPUs (AMD EPYC).", "phono3py and FourPhonon, phonon Boltzmann transport with three-phonon scattering and randomly sampled four-phonon processes, after a fit of force constants to given forces (10 atoms, 891 three-phonon q-points): 4.7 min on 16 vCPUs (Intel Xeon).", "Together these used 4.3 vCPU-hours."]}}